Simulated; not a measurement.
{"film": "amorphous InGaZnO₄ (cooled at 3 K/ps)", "defect": "one added H", "series": "Added H atoms in amorphous InGaZnO₄ (cooled at 3 K/ps), from site to site", "method": "Plane-wave PAW DFT in our DFT code, at the one k-point (¼, ¼, ¼) and at the film's own fixed lattice. r²SCAN found the structures, with the middle of a smooth cutoff at 330 eV in the searches and then at 540 eV. HSE06, DD-PBE0 and HISS are single points at those structures, at 510 eV. DD-PBE0 has 1/ε∞ = 0.275 of exact exchange, by the film's calculated ε∞, and HISS is a double range-separated hybrid. An even number of electrons was relaxed without spin, and then tested for a lower magnetic state in r²SCAN, but in the hybrids only at saddles with a narrow gap. \"HSE06, relaxed\" is no single point, but has each structure converged again in HSE06. At each charge DFT relaxed starting structures about the site, and for a full shell that stayed there a learned potential proposed more. The lowest form at the site was taken, which needn't be the lowest in the cell. Where hops were searched, it then settled, step by step, into any lower minimum that it reaches with its electrons kept, either over less than 0.2 eV or, if that minimum is no hop away, by a way no higher than its lowest hop. Values are for the settled form unless they say otherwise. H was searched throughout one sphere, of radius 3.5 Å about an O, so its forms lie at different places. At +1 it's a hydroxyl. At −1 it was searched as H⁻ on metal, and separately as a hydroxyl beside two electrons that metals trap within 4.2 Å of the H, and a level takes the lower of those in each method unless it says otherwise. That second search mostly began by drawing two metals together as the O between them made way. It had no learned potential, hops or settling, so how fast its form arises is unknown, and charge 0 wasn't started from it. A formation energy has the Fermi level at the conduction edge, counts O from ½O₂ and H from ½H₂ at rest, and has Kumagai and Oba's correction for a charge's images. A level (q/q′) is the Fermi level at which those charges tie. Levels are counted from the same method's conduction edge in the perfect cell, with its atoms at rest, so a negative one is in the gap and a positive one in the band. That edge is at Γ, from a 2×2×2 mesh. Electrons that spread over more than a quarter of the atoms are the band's, and give no value. Atoms' shares and charges, lengths and harmonic wavenumbers are r²SCAN's. A free energy adds the ideal gas and three modes for each atom that comes or goes, and no other change in the film's vibrations or edges. To see whether the glass itself had relaxed, each full shell's form was undone, with any missing O put back in the best of up to 25 holes. A form one hop away wasn't, and may include such a gain. It's the end of one of the lowest few hops, and others may end lower. In, Ga and Zn count as bonded to O within 2.65, 2.35 and 2.5 Å, and to H within 2.45, 2.2 and 2.25. A bond to O is broken or made if it passes that by 0.15 Å on both sides. Coordinates are in Å from the O, the vacant site, the H or the middle of two H.", "film's_making": "The film is modelled by 8 cubic, periodic and stoichiometric cells of 168 atoms, with no surface and no hydrogen of their own. A learned potential cooled each from a melt, at 3 K/ps from 1,900 to 700 K, at no pressure. r²SCAN relaxed the cells to zero pressure, though a cube keeps a shear stress of about 1 GPa, and aged them: it put a vacancy (neutral, and +2) or a proton at each O, or a hydride beside each metal atom, relaxed, undid that and relaxed again, and kept any form that was over 0.04 eV lower with no O–O or metal–metal bond. A wider search can still find lower ones. A sputtered or ALD film isn't made so, and its structure may differ.", "known_errors": "At 34 sites r²SCAN's search was repeated with twice the effort and another seed. Of their 60 forms, 49 kept their energy within 0.05 eV. Seven came out lower, by up to 0.4 eV (about 30% of r²SCAN's gap), and four higher, by up to 0.75. Forms in five compositions were relaxed again in cells eight times as large, in r²SCAN at the lower cutoff and with no new search. Some bare vacancies then gave their electrons to the band, and fell by 0.4 to 1.5 eV (30% of r²SCAN's gap or more), so the small cell can hold forms that a film wouldn't. They were all three neutral ones whose filled level lay within 0.3 eV of the conduction edge, three of 13 from there to 0.7, and seven of nine at +1 within 0.6, but none of 13 deeper forms. With electrons kept at the defect, 39 levels moved by 0.05 eV (root mean square; 4% of that gap), and 81 formation energies by 0.06, but 20 others, in which more than five atoms move over 0.5 Å, by 0.18 (15%). At the same structures, 16 r²SCAN levels differed in VASP by 0.04 eV, and 40 formation energies by 0.07 (root mean squares; 3 and 5% of the gap). From each method's conduction edge, 29 levels lay on average 0.57 eV higher in r²SCAN than in the RPA with G₀W₀'s edge, and 0.40 higher in HSE06 (19 and 14% of G₀W₀'s gap). DD-PBE0's and HISS's differed from the RPA's by 2 and 5% of it (root mean squares), though their gaps are 17% wider. Those tests were made before the hydroxyl was searched at −1. With about twice the starts its energy stayed within 0.05 eV at 17 of 24 sites, fell at six, by up to 0.3 eV (about 25% of r²SCAN's gap), and rose at one, by 0.4. A site then also starts from the whole cell's other minima, which lowered about one in eight, by a median of 0.3 eV and up to 1.2. Others may be missed by as much. In cells eight times as large, 20 forms with two electrons trapped beside one H were relaxed again too. Five of the nine whose filled level lay over r²SCAN's conduction edge or within 0.3 eV of it gave them to the band, but none of 11 deeper ones. With their electrons kept, their levels moved by 0.05 eV (root mean square; 3% of r²SCAN's gap). With the hydroxyl, 13 r²SCAN levels differed in VASP by 0.02 eV (2% of the gap), and 11 lay on average 0.57 eV over the RPA's, HSE06's 0.36 over, DD-PBE0's 0.04 under and HISS's 0.06 over (19, 12, 1 and 2% of G₀W₀'s gap). The correction for images puts its whole charge at the H, which by a model of two point charges lowers its level by about 0.02 eV.", "lab_check": "We found no measured thermodynamic level or formation energy of this defect in an amorphous film, so those and their trends with composition are unchecked. r²SCAN and HSE06 make H a shallow donor in crystalline ZnO, In₂O₃ and β-Ga₂O₃, as H or muonium is observed to be, while DD-PBE0 and HISS put its (+1/−1) level 0.3 eV under β-Ga₂O₃'s conduction edge. In dense amorphous InGaZnO₄ each method makes the lowest H⁺ stabler than the lowest H⁻ up to the conduction edge, in all eight cells, and in HSE06 no neutral atom was stable at any of 58 sites, as measured carriers and muons imply. A hydroxyl beside two trapped electrons, which was searched after that check, is stabler than the cell's lowest H⁺ at the edge in one of them in DD-PBE0 and HISS, and in none in r²SCAN or HSE06. With no bar set, H⁻'s filled level there (at the 50 or so sites where it stood out from the valence band) was on average 27% shallower in HSE06 than a measured state that grows with H but may be OH's, and 3 to 6% deeper in HISS and DD-PBE0. Five of hydrogen's harmonic wavenumbers in crystalline ZnO and In₂O₃ were 5.3% from measured ones in r²SCAN (root mean square, with the stretches' anharmonicity taken out), which just misses our bar of 5%. HSE06's gap of amorphous InGaZnO₄ is 21% under measured ones, and DD-PBE0's and HISS's are 8 to 9% over.", "cell": {"atoms": "In24 Ga24 Zn24 O96", "side_Å": 12.95, "film's_density_g/cm³": 5.88}, "site": "cell 2, site 106, an O that was chosen at random, apart from its cell's others", "cell's_gap_eV": {"r²SCAN": 1.56, "HSE06": 2.73, "DD-PBE0": 3.67, "HISS": 3.66, "HSE06, relaxed": 2.78}, "calculated_static_permittivity_in_the_correction": 12.8, "charges": [{"charge": "+1", "starting_structures": "56, of which 15 went to another place or bonding", "hydrogen_is": "a hydroxyl", "hydrogen": [{"nearest_O_Å": 0.983, "next_O_Å": 1.77, "between_those_O_Å": 2.72, "nearest_O's_metals": "Zn at 1.96 Å (4 O), In at 2.17 Å (6 O)", "Bader_charge_e": 0.59}], "from_the_chosen_site_Å": 3.73, "film's_change": {"furthest_move": "Zn by 1.75 Å", "move_over_0.5_Å": "3 Zn, 2 O and 1 Ga", "bonds_broken": "1 Ga–O and 4 Zn–O", "bonds_made": "3 Zn–O"}, "atoms_within_3.5_Å_xyz": "H 0.00 0.00 0.00; O -0.16 -0.37 -0.90; O 0.71 0.34 1.59; Zn -2.11 -0.49 -0.84; Ga 2.31 -0.03 0.65; In 0.57 1.36 -1.97; O -0.52 2.51 -0.38; O 2.28 1.22 -0.66; In -0.71 -1.06 2.48; O -2.46 -0.71 1.21; Zn 0.79 -2.88 -0.03; O 2.31 -1.85 0.56; O -0.72 -2.90 1.26; Ga 0.26 1.75 2.76; O -2.95 1.08 -1.36; Ga -2.40 2.50 -0.35", "H's_wavenumbers_cm⁻¹": [3354, 1134, 907], "formation_energy_eV": {"r²SCAN": -0.92, "HSE06": -0.76, "DD-PBE0": -0.39, "HISS": -0.59, "HSE06, relaxed": -0.73}, "of_which_the_images'_correction_in_r²SCAN_eV": 0.08}, {"charge": "0", "searched_without": "any start from the hydroxyl beside trapped electrons, which with one electron may be a form too, and the lowest", "starting_structures": "2, of which 1 gave electrons to the conduction band", "hydrogen_is": "H on metal", "hydrogen": [{"nearest_O_Å": 2.095, "its_metals": "Zn at 1.66 Å (4 O)", "Bader_charge_e": -0.15}], "from_the_chosen_site_Å": 3.57, "film's_change": {"furthest_move": "Zn by 0.95 Å", "move_over_0.5_Å": "2 Zn, 4 O and 1 Ga", "bonds_broken": "1 In–O, 2 Ga–O and 2 Zn–O", "bonds_made": "2 Ga–O and 2 Zn–O"}, "formation_energy_eV": {"r²SCAN": 1.88, "HSE06": 2.16, "DD-PBE0": 2.19, "HISS": 2.38, "HSE06, relaxed": 2.14}}, {"charge": "−1", "searched_as": "H⁻ on metal", "starting_structures": "45, of which 11 went to another place or bonding and 7 gave electrons to the conduction band", "hydrogen_is": "H on metal", "hydrogen": [{"nearest_O_Å": 2.246, "its_metals": "Zn at 1.60 Å (3 O), Ga at 1.97 Å (4 O), Zn at 2.24 Å (4 O)", "Bader_charge_e": -0.47}], "from_the_chosen_site_Å": 3.05, "film's_change": {"furthest_move": "Zn by 0.86 Å", "move_over_0.5_Å": "2 Zn, 3 O and 1 Ga", "bonds_broken": "1 In–O, 2 Ga–O and 2 Zn–O", "bonds_made": "2 Ga–O and 1 Zn–O"}, "atoms_within_3.5_Å_xyz": "H 0.00 0.00 0.00; Zn -0.34 1.48 -0.49; Ga 1.30 -1.47 -0.13; Zn -1.47 -1.28 1.11; O 0.36 -1.60 1.54; O 0.30 -1.74 -1.74; O -1.43 0.99 -2.03; O 2.67 -0.29 -0.31; O 1.06 2.58 0.24; Zn 0.93 0.06 2.68; O -2.85 -0.22 0.30; Ga -0.45 -0.40 -2.87; O -0.45 1.57 2.54; O -1.75 2.74 0.44; In -2.62 1.20 1.82", "H's_wavenumbers_cm⁻¹": [1767, 685, 611], "highest_filled_Kohn–Sham_level_with_over_8%_on_H,_where_near_or_over_the_valence_edge_eV": {"r²SCAN": -1.15, "HSE06": -2.12, "DD-PBE0": -3.04, "HISS": -2.93, "HSE06, relaxed": -2.16}, "formation_energy_eV": {"r²SCAN": 1.0, "HSE06": 0.86, "DD-PBE0": 0.46, "HISS": 0.55, "HSE06, relaxed": 0.84}, "of_which_the_images'_correction_in_r²SCAN_eV": 0.09}, {"charge": "−1", "searched_as": "a hydroxyl beside two trapped electrons", "starting_structures": "96, of which 19 went to another place or bonding, 47 gave electrons to the conduction band and 2 trapped their charge elsewhere in the film", "hydrogen_is": "a hydroxyl", "hydrogen": [{"nearest_O_Å": 0.963, "next_O_Å": 2.81, "between_those_O_Å": 2.79, "nearest_O's_metals": "Ga at 1.98 Å (5 O), Ga at 2.04 Å (5 O), Zn at 2.40 Å (5 O)", "Bader_charge_e": 0.56}], "trapped_electrons": {"of_the_highest_filled_level": "Ga with 3 O has 23% (and gains 0.72 e), In with 5 O has 15% (and gains 0.48 e)", "closest_of_those_metals": "Ga–In at 2.72 Å, against 3.35 in the perfect film"}, "from_the_chosen_site_Å": 3.3, "film's_change": {"furthest_move": "O by 3.08 Å", "move_over_0.5_Å": "3 O, 3 Zn and 1 Ga", "bonds_broken": "1 In–O, 2 Ga–O and 4 Zn–O", "bonds_made": "2 In–O, 3 Ga–O and 2 Zn–O"}, "atoms_within_3.5_Å_xyz": "H 0.00 0.00 0.00; O -0.58 0.73 -0.24; Ga -2.06 0.42 -1.53; Ga -1.45 1.77 1.29; O -1.75 0.04 2.20; O 1.20 0.78 -2.64; O 0.25 1.91 2.40; Zn -0.02 2.84 -1.22; Zn 0.03 -0.01 3.12; Zn -2.64 -1.29 1.17; O -2.76 -1.28 -0.85; In 0.80 -1.30 -2.83; O 2.23 -0.44 2.31; O -1.24 -0.51 -2.98; O 1.91 2.83 -0.48; Ga 2.61 1.51 -1.73; O 0.21 -2.46 2.46", "H's_wavenumbers_cm⁻¹": [3774, 773, 501], "trapped_electrons'_Kohn–Sham_level_eV": {"r²SCAN": -0.8, "HSE06": -1.46, "DD-PBE0": -2.32, "HISS": -2.05, "HSE06, relaxed": -1.48}, "formation_energy_eV": {"r²SCAN": 1.05, "HSE06": 1.05, "DD-PBE0": 0.7, "HISS": 1.12, "HSE06, relaxed": 1.02}, "of_which_the_images'_correction_in_r²SCAN_eV": 0.08, "relaxed_at_+1,_in_r²SCAN_at_the_lower_cutoff": {"over_the_form_given_at_+1_eV": 0.71, "film's_furthest_atom_from_its_first_place_Å": 3.08}}], "level_(+1/−1)_from_the_conduction_edge_eV": {"r²SCAN": 0.96, "HSE06": 0.81, "DD-PBE0": 0.43, "HISS": 0.57, "HSE06, relaxed": 0.78}, "that_level_with_each_form_at_−1_eV": {"searched as H⁻ on metal": {"r²SCAN": 0.96, "HSE06": 0.81, "DD-PBE0": 0.43, "HISS": 0.57, "HSE06, relaxed": 0.78}, "searched as a hydroxyl beside two trapped electrons": {"r²SCAN": 0.98, "HSE06": 0.9, "DD-PBE0": 0.55, "HISS": 0.85, "HSE06, relaxed": 0.87}}, "stable_charge_at_the_conduction_edge,_before_any_hop": {"r²SCAN": "+1", "HSE06": "+1", "DD-PBE0": "+1", "HISS": "+1", "HSE06, relaxed": "+1"}, "those_methods_agree_on_it": true, "notes": ["At charge +1, it settled outside the places or the bonding that were searched, and the values are for where it went.", "At charge +1, the film doesn't go back once the defect is undone, but in r²SCAN stays 0.13 eV over where it began.", "In the second form at −1, the film doesn't go back once the defect is undone, but in r²SCAN stays 0.74 eV over where it began."], "note_on_the_runs": "A run of rough relaxations has up to four, with the time of all and the steps of the longest.", "run_times": ["rough r²SCAN relaxations of a search, in our DFT code, 33 runs (168 to 169 atoms): 53 to 541 s each on 8 vCPUs (AMD EPYC, Intel Xeon).", "relaxations with a learned potential, and not DFT, 2 runs (169 atoms): 11 to 12 s each on one shared H100.", "r²SCAN relaxation and single point, in our DFT code, 8 runs (168 to 169 atoms): 175 to 686 s each on 8 vCPUs (AMD EPYC, Intel Xeon).", "single points in HSE06, DD-PBE0, HISS, with the search for lower states, in our DFT code, 4 runs (168 to 169 atoms): 37 to 137 s each on one H200.", "HSE06 relaxation and single point, in our DFT code, 4 runs (168 to 169 atoms): 22 to 58 s each on one H200.", "r²SCAN force constants by finite differences, in our DFT code, 3 runs (169 atoms): 241 to 510 s each on 8 vCPUs (AMD EPYC).", "the molecule H₂ in each method, in our DFT code (2 atoms): 149 s on 8 vCPUs (AMD EPYC).", "rough r²SCAN relaxations of a search, in our DFT code, 26 runs (168 to 169 atoms): 187 to 1,541 s each on 4 vCPUs (AMD EPYC, Intel Xeon).", "single points in HSE06, DD-PBE0, HISS, with the search for lower states, in our DFT code (169 atoms): 47 s on one H100.", "HSE06 relaxation and single point, in our DFT code (169 atoms): 24 s on one H100.", "single points in r²SCAN, HSE06, DD-PBE0, HISS, with the search for lower states, in our DFT code (168 atoms): 119 s on one H200.", "single points in HSE06, with the search for lower states, in our DFT code (168 atoms): 41 s on one H200."]}